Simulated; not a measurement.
{"material": "amorphous Bi₆₁Al₁₅Ti₁₃Ge₁₁ oxide", "family": "optical oxide films and glasses", "design": {"base": "Bi", "second": "Ge", "second_percent": 11, "third": "Ti", "third_percent": 13, "fourth": "Al", "fourth_percent": 15}, "nominal_atomic_percent": {"Al": 5.73, "Bi": 23.28, "Ge": 4.2, "O": 61.83, "Ti": 4.96}, "method": "One cell of this glass, which learned potentials quenched from the melt and DFT then relaxed. One cell's values scatter about the glass's. Springs kept the hot anions from pairing. So fast a quench leaves more disorder than a real glass has, and the composition may really crystallise or unmix. VASP then calculated the cells in r²SCAN+rVV10 at one k-point, without spin. A cell counts as relaxed if no force is over 0.15 eV/Å. A learned potential proposes how the ions follow a strain or a field, and directions in which it slides are pinned. That can leave one cell's modulus a fifth too high. The moduli are Voigt's averages, an upper bound. Neighbours are counted within 1.32 times the cation's usual distance to its three nearest anions, and their means are over the cations. The mean bond length averages each kind of bond's median. The formation energy is from the elements' crystals and molecules, whose runs had their own cutoff and k-meshes, with no correction. The electrons' responses are plain r²SCAN's. The spectrum is of independent electrons on a finer mesh, with the empty bands raised by HSE06's shift. Tauc's line is fitted where α is 30,000 to 200,000 per cm, and no gap is given where it ends well below the cells' lowest transitions. The index is at 633 nm, from ε∞ in a finite field, with that spectrum's dispersion.", "check_against_measurements": {"summary": "Against measurements on dense films and bulk glasses of oxides and oxynitrides, this method's mean error, and its root-mean-square error in a change, were: density 1% low and 5% (45 cases); Young's modulus 18% low and 21% (29 cases); index 1% high and 3% (34 cases); dielectric constant κ 3% low and 37% (76 cases); Tauc gap 13% low and 23% (31 cases, and 1 with no value). Over amorphous materials of all sorts, they were 1% high and 2% for 50 bond lengths, and 1% high and 13% for 53 coordination numbers. No formation energy or thermal conductivity was compared.", "properties": {"density": {"bar": "met", "least_change_taken_as_resolved": "12%"}, "Young's modulus": {"bar": "missed, with an error in a change of 21% (23% among films), against a bar of 11% and 64% for predicting no change", "least_change_taken_as_resolved": "26%"}, "refractive index": {"bar": "missed, with an error in a change of 4.1% among films, against a bar of 3.5% and 19% for predicting no change", "least_change_taken_as_resolved": "7%"}, "dielectric constant κ": {"bar": "missed, with an error in a change of 37% (45% among films), against a bar of 15% and 90% for predicting no change", "least_change_taken_as_resolved": "57%"}, "Tauc gap": {"bar": "missed, with an error in a change of 23%, against a bar of 9% and 39% for predicting no change", "least_change_taken_as_resolved": "26%"}, "mean bond length": {"bar": "missed, with an error in a change of 2.7% among films, against a bar of 2% and 22% for predicting no change", "least_change_taken_as_resolved": "4%"}, "mean coordination number": {"bar": "missed, with an error in a change of 13% (15% among films), against a bar of 10% and 69% for predicting no change", "least_change_taken_as_resolved": "17%"}}}, "atoms_in_the_cell": {"Al": 6, "Bi": 24, "Ge": 4, "O": 63, "Ti": 5}, "density_g_per_cm3": 7.01, "youngs_modulus_gpa": 58.184, "mean_coordination": 4.974, "mean_bond_length_angstrom": 2.141, "formation_energy_ev_per_atom": -1.949, "bulk_modulus_gpa": 45.658, "shear_modulus_gpa": 22.594, "failures": [], "structure_from_the_learned_potential": {"cubic_cell_side_angstrom": 11.776, "positions_angstrom": {"Al": [[10.83, 8.03, 4.354], [6.874, 3.679, 0.833], [1.212, 4.887, 11.514], [3.783, 9.881, 8.682], [4.125, 11.531, 10.582], [5.204, 8.807, 3.609]], "Bi": [[6.037, 8.369, 11.165], [4.751, 11.608, 5.865], [5.147, 5.379, 3.292], [6.412, 3.142, 6.15], [3.767, 2.892, 8.954], [9.103, 8.302, 8.207], [2.015, 6.938, 9.19], [3.095, 11.015, 2.044], [7.413, 4.238, 9.481], [2.761, 7.564, 1.703], [0.57, 10.455, 9.448], [10.496, 1.508, 7.226], [1.814, 2.304, 5.212], [2.172, 8.146, 5.661], [2.312, 2.58, 1.538], [8.124, 6.864, 4.968], [5.761, 7.213, 7.742], [0.335, 5.505, 2.893], [7.552, 10.336, 2.071], [11.266, 8.159, 0.499], [11.364, 5.53, 6.38], [8.143, 10.499, 5.638], [6.886, 0.428, 8.791], [9.387, 2.094, 0.063]], "Ge": [[8.695, 4.028, 3.364], [9.117, 10.618, 11.025], [10.94, 4.134, 9.246], [3.414, 5.04, 6.251]], "O": [[6.867, 0.341, 6.583], [4.688, 2.339, 7.153], [2.72, 11.084, 9.517], [7.49, 10.144, 11.633], [11.76, 11.722, 11.056], [3.798, 6.696, 5.87], [0.676, 3.499, 0.636], [3.471, 8.492, 3.6], [0.943, 8.523, 10.391], [7.459, 8.224, 6.621], [10.003, 0.05, 5.123], [7.414, 2.624, 11.315], [6.878, 0.511, 2.001], [8.963, 0.444, 10.352], [5.718, 10.086, 4.701], [0.681, 9.782, 1.284], [4.975, 0.988, 9.676], [11.262, 7.574, 2.608], [9.769, 3.579, 10.416], [6.383, 5.19, 0.138], [8.464, 3.797, 1.631], [9.019, 10.303, 7.536], [9.078, 8.527, 4.038], [9.981, 5.156, 8.215], [0.226, 0.071, 7.201], [11.448, 2.459, 5.536], [5.572, 3.141, 1.897], [2.957, 4.766, 11.277], [0.494, 6.757, 4.688], [4.651, 4.274, 5.207], [1.35, 3.041, 3.34], [0.832, 6.374, 0.63], [1.858, 4.424, 5.748], [5.253, 3.983, 9.951], [3.893, 0.869, 3.108], [9.23, 2.492, 3.98], [6.031, 1.753, 4.48], [11.747, 9.396, 5.016], [10.127, 7.254, 5.98], [1.499, 0.598, 1.527], [9.884, 10.505, 0.832], [0.881, 6.901, 7.414], [11.71, 2.788, 8.423], [2.353, 10.569, 5.852], [9.937, 9.46, 10.037], [0.447, 5.084, 9.957], [7.433, 2.458, 8.337], [2.88, 8.553, 8.073], [0.729, 0.465, 4.253], [6.06, 7.28, 3.835], [4.984, 10.47, 7.611], [9.783, 5.293, 3.856], [4.789, 6.832, 9.992], [7.17, 8.044, 9.314], [5.595, 9.48, 1.989], [2.543, 5.828, 2.801], [4.75, 9.835, 10.249], [10.683, 0.771, 2.258], [3.986, 0.151, 0.441], [6.672, 5.329, 7.548], [7.105, 4.511, 3.971], [4.488, 6.681, 0.927], [3.493, 4.919, 7.985]], "Ti": [[10.655, 1.285, 4.005], [4.67, 5.464, 11.192], [5.609, 1.531, 2.8], [0.639, 10.987, 5.56], [11.666, 11.421, 1.069]]}}, "structure_relaxed_by_dft": {"cubic_cell_side_angstrom": 11.673, "positions_angstrom": {"Al": [[10.714, 7.94, 4.327], [6.85, 3.793, 0.817], [1.156, 4.855, 11.391], [3.854, 9.848, 8.593], [3.728, 11.097, 10.922], [5.283, 8.856, 3.284]], "Bi": [[6.124, 8.403, 11.138], [4.773, 11.585, 5.736], [4.545, 5.601, 3.302], [6.406, 3.144, 5.978], [3.659, 2.552, 9.388], [9.072, 8.117, 8.037], [2.155, 6.783, 9.069], [2.616, 10.875, 2.584], [7.417, 4.291, 9.358], [2.777, 7.724, 1.25], [0.586, 10.211, 9.269], [10.227, 1.436, 7.148], [1.838, 2.273, 5.268], [2.046, 8.011, 5.668], [2.516, 2.625, 1.466], [7.94, 6.814, 4.777], [5.691, 7.146, 7.673], [0.333, 5.476, 2.762], [7.855, 10.472, 1.948], [11.105, 8.174, 0.471], [11.191, 5.393, 6.258], [8.098, 10.336, 5.524], [6.658, 0.639, 8.611], [9.245, 2.071, 0.006]], "Ge": [[8.607, 3.864, 3.473], [9.099, 10.638, 10.647], [10.792, 4.12, 9.189], [3.322, 4.91, 6.342]], "O": [[6.904, 0.393, 6.486], [4.921, 1.761, 7.885], [2.684, 10.908, 9.442], [7.532, 10.148, 11.357], [0.07, 11.603, 10.781], [3.662, 6.32, 5.332], [0.721, 3.486, 0.678], [3.531, 8.674, 3.066], [0.977, 8.517, 10.56], [7.372, 8.136, 6.463], [10.035, 11.525, 4.975], [7.311, 2.718, 11.158], [7.0, 0.71, 1.717], [8.976, 0.553, 9.929], [5.653, 10.126, 4.446], [0.542, 9.853, 1.472], [4.182, 1.116, 10.855], [11.125, 7.502, 2.605], [9.69, 3.793, 10.512], [6.493, 5.305, 0.031], [8.386, 3.732, 1.72], [9.004, 10.159, 7.418], [9.0, 8.556, 3.969], [9.824, 5.174, 8.182], [0.179, 0.072, 7.151], [11.316, 2.406, 5.422], [5.509, 3.265, 1.825], [2.92, 4.885, 11.252], [0.482, 6.628, 4.671], [4.318, 3.665, 5.591], [1.783, 3.187, 3.402], [0.612, 6.306, 0.568], [1.7, 4.261, 6.149], [5.168, 3.93, 9.962], [4.001, 0.889, 2.607], [9.037, 2.285, 4.084], [5.959, 1.666, 4.354], [0.064, 9.199, 5.074], [9.95, 7.157, 5.877], [1.559, 0.719, 1.321], [9.798, 10.717, 0.608], [0.914, 6.886, 7.277], [11.395, 2.683, 8.393], [2.307, 10.519, 5.79], [9.94, 9.34, 9.861], [0.561, 4.947, 9.748], [7.694, 2.514, 8.215], [2.989, 8.468, 7.955], [0.775, 0.45, 4.148], [5.842, 7.264, 3.786], [5.033, 10.417, 7.481], [9.759, 5.103, 3.934], [4.669, 6.851, 9.993], [7.151, 7.85, 9.173], [6.09, 9.284, 1.775], [2.461, 6.102, 2.661], [4.819, 9.831, 10.141], [10.64, 0.924, 2.156], [3.375, 10.258, 0.718], [6.615, 5.272, 7.307], [7.065, 4.359, 4.203], [4.579, 6.594, 1.103], [3.561, 5.376, 7.991]], "Ti": [[10.583, 1.22, 3.944], [4.705, 5.446, 11.111], [5.668, 1.597, 2.602], [0.584, 10.905, 5.535], [11.634, 11.49, 0.924]]}}, "run_times": ["melt and quench on the learned potential PET-MAD-S 1.6 (with VASP's single points, to correct its pressure), 6 runs (97 to 102 atoms): 3,873 to 8,598 s each on 4 vCPUs (AMD EPYC, Intel Xeon).", "r²SCAN+rVV10 relaxation in VASP, 6 runs (97 to 102 atoms): 959 to 3,619 s each on 16 vCPUs (AMD EPYC, Intel Xeon).", "r²SCAN response to a field in VASP, 4 runs (100 to 102 atoms): 1,345 to 3,629 s each on 16 vCPUs (AMD EPYC, Intel Xeon).", "r²SCAN response to a field in VASP (again, by damped steps, as the Born charges had missed their sum rule), with no result, 2 runs: 3,222 to 5,536 s each on 16 vCPUs (AMD EPYC).", "r²SCAN+rVV10 elastic constants in VASP, 6 runs (97 to 102 atoms): 1,302 to 4,003 s each on 16 vCPUs (AMD EPYC, Intel Xeon).", "HSE06 levels in VASP, 4 runs (100 to 102 atoms): 202 to 445 s each on 16 vCPUs (Intel Xeon).", "r²SCAN optical spectrum in VASP, 4 runs (100 to 102 atoms): 637 to 910 s each on 16 vCPUs (AMD EPYC, Intel Xeon).", "r²SCAN response to a field in VASP (again, by damped steps, as the Born charges had missed their sum rule), 2 runs (102 atoms): 2,002 to 3,372 s each on 16 vCPUs (AMD EPYC, Intel Xeon).", "r²SCAN+rVV10 force constants in VASP, 2 runs (102 atoms): 1,437 to 1,866 s each on 16 vCPUs (AMD EPYC)."]}